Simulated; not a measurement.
{"formula": "MnNbF6", "space_group": "Fm-3m", "property": "magnetic ground state among collinear orders", "method": {"name": "r²SCAN+U (U = 1.7 eV on Mn)", "program": "dft", "known_error": "On oxides and halides with a U in our tests, it told rightly whether a magnet has a net moment or is an antiferromagnet in 158 of 184, missed measured ordered moments by 0.3 μB on average, and gave an order to 10 of 11 that really have none."}, "notes": ["The moments are spins alone, and a site's is that within a sphere whose radius is about 0.4 of its atom's shortest bond. That holds only a third to three quarters of a 4d or 5d ion's spin."], "caution": "Some of these results are doubtful; see the notes after them.", "values": {"magnetic_order": "antiferromagnetic", "kind_of_order_is_decided_in_this_method": true, "net_moment_μB_per_formula_unit": 0.0, "site_moments_μB": {"Mn": [4.24, -4.24], "Nb": [0.47, -0.47]}, "list_of_orders_from_another_structure_or_filling": [{"order": "the ground state's order (spins opposed in 2/3 of the Mn–Nb pairs at 4.09 Å)", "energy_meV_per_magnetic_atom": -10.3}, {"order": "Mn opposed to Nb (spins opposed in all of the Mn–Nb pairs at 4.09 Å)", "energy_meV_per_magnetic_atom": -7.1}, {"order": "spins opposed in 1/3 of the Mn–Nb pairs at 4.09 Å", "energy_meV_per_magnetic_atom": -5.7}, {"order": "spins opposed in half of the Mn–Nb pairs at 4.09 Å", "energy_meV_per_magnetic_atom": -4.6}, {"order": "parallel spins", "energy_meV_per_magnetic_atom": 0}]}, "structure": {"cell": {"a": 8.187}, "sites": [["Mn", "4a", 0, 0, 0], ["Nb", "4b", 0.5, 0.5, 0.5], ["F", "24e", 0.2576, 0, 0]], "relaxed_in": "r²SCAN+U (U = 1.7 eV on Mn)", "starting_structure": "a calculated one from the Materials Cloud three-dimensional crystals database, as copied in the data set Massive Atomic Diversity"}, "ground_state": {"method": "r²SCAN+U", "program": "dft", "energy_above_hull_meV_per_atom": 7}, "notes_on_the_results": {"notes": ["By their coarse meshes of k-points, the list's energies can be several meV off.", "The runs in the list of orders had another structure, spin state or filling of the orbitals than the ground state, so their energies don't measure the coupling of its spins.", "The crystal lies 7 meV per atom above another structure of this formula, a measured one (COD 1507759) in space group R-3.", "Spins are opposed in 2/3 of the Mn–Nb pairs at 4.09 Å and in 2/3 of the Mn–Mn pairs at 5.79 Å. The spins form alternating (110) layers, 2.9 Å apart. The pairs that F bridges at over 140° are Mn–F–Nb at 4.09 Å (180°), 2/3 opposed.", "This is the lowest state found from 18 collinear starts. The list's distances and energies, per Mn or Nb atom, are from rougher runs with fewer k-points, on one structure close to the final one. With the two compared states relaxed and with the full k-points, this state lies 10.4 meV per Mn or Nb atom below parallel spins.", "Parallel spins gain 128 meV per Mn or Nb atom on leaving the crystal's symmetry, under which the electrons share a degenerate level's orbitals equally. That comes from filling some of those orbitals rather than others, together with the distortion, and mostly from the filling if the atoms hardly move. The comparison of the orders allows for it.", "A distortion to a lower symmetry shifts atoms by up to 0.05 Å, which is averaged out in the structure that is given. Before that averaging, Mn has 6 F (4 at 2.08 and 2 at 2.16 Å); Nb has 6 F (2 at 1.94 and 4 at 2.01 Å).", "The crystal has moments on Nb, which has no U, and in our tests on such compounds the gap in r²SCAN+U was typically a third of HSE06's."]}}